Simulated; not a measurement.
{"formula": "PbInF4", "space_group": "P-1", "property": "spin–orbit splittings at the band edges", "method": {"name": "r²SCAN with spin–orbit coupling", "program": "dft", "known_error": "In our tests on 11 semiconductors with no atom heavier than tellurium, r²SCAN's split-off energies were typically 5% under the measured ones (in Carrier and Wei, arXiv:cond-mat/0403409), while its gaps are usually too narrow, and its spin splittings have had only one test against measurement (Sakano et al., arXiv:1205.3005)."}, "notes": ["The bands, and so the gap, were made self-consistent with spin–orbit coupling, with no atom moved.", "The crystal has an inversion, which with time reversal keeps every level twofold, so no band's spins are split.", "Coordinates of k are in the reciprocal axes of the conventional cell.", "The remaining notes are on the crystal's structure and ground state.", "Without spin–orbit coupling, the gap in r²SCAN of a halide of Tl or Pb is typically about 10% too narrow.", "With spin–orbit coupling a gap in r²SCAN is usually too narrow, so it needn't be nearer the real one than the gap without."], "structure": {"cell": {"a": 5.661, "b": 5.748, "c": 7.29, "alpha": 111.31, "beta": 108.65, "gamma": 94.26}, "sites": [["Pb", "2i", 0.2465, 0.7847, 0.5238], ["In", "1a", 0, 0, 0], ["In", "1e", 0.5, 0.5, 0], ["F", "2i", 0.0382, 0.0998, 0.7567], ["F", "2i", 0.0478, 0.6465, 0.8205], ["F", "2i", 0.3917, 0.1312, 0.163], ["F", "2i", 0.4211, 0.2088, 0.5999]], "relaxed_in": "r²SCAN", "starting_structure": "a calculated one from the Alexandria database"}, "values": {"r²SCAN_gap_without_the_coupling_eV": 3.07, "r²SCAN_gap_with_the_coupling_eV": 2.8, "valence_top_at": "near k = (0.46, 0.5, −0.46)", "conduction_bottom_at": "near k = (−0.5, 0.44, 0.27)", "valence_spin_splitting_meV": 0, "valence_spin_splitting_coefficient_α_eV_Å": 0, "conduction_spin_splitting_meV": 0, "conduction_spin_splitting_coefficient_α_eV_Å": 0}, "ground_state": {"method": "r²SCAN", "program": "dft", "energy_above_hull_meV_per_atom": 63, "magnetic_order": "none"}, "notes_on_the_results": {"notes": ["Without the coupling, neither edge is a threefold level that lies clear of the other bands, so no split-off energy is given."]}, "run_times": {"this_property": ["r²SCAN+SOC single point with band energies (12 atoms, 48 k-points, with a search for the band edges over many further k-points): 28 s on 16 vCPUs (Intel Xeon)."]}}